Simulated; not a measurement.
{"formula": "SiAs2", "space_group": "C2/m", "property": "electric field gradients and quadrupole couplings", "method": {"name": "r²SCAN+rVV10", "program": "dft", "known_error": "In our tests on 74 crystals, 83 quadrupole couplings of various elements lay typically 10% from the measured ones, and within 25% four times in five, though small ones can be far off."}, "notes": ["The gradients are for atoms at rest. Vzz is the tensor's principal value of largest size. A coupling is the size of eQVzz/h, for the isotope's tabulated quadrupole moment Q (Stone, IAEA, INDC(NDS)-0833, 2021). A site's number counts its element's sites in the structure's order."], "caution": "Some of these results are doubtful; see the notes after them.", "structure": {"cell": {"a": 12.153, "b": 3.645, "c": 6.917, "beta": 111.79}, "sites": [["Si", "4i", 0.1951, 0, 0.1123], ["As", "4i", 0.1743, 0, 0.4405], ["As", "4i", 0.3943, 0, 0.1137]], "relaxed_in": "r²SCAN+rVV10", "starting_structure": "a calculated one from the Alexandria database"}, "values": {"sites": {"Si": {"Vzz_1e21_V_per_m2": -0.79, "asymmetry": 0.92}, "As1": {"Vzz_1e21_V_per_m2": -14.4, "asymmetry": 0.51, "Vzz_axis": "at 27° to its shortest bond (to Si)", "isotope": "75As", "quadrupole_coupling_size_MHz": 108, "highest_NQR_line_MHz": 56.5}, "As2": {"Vzz_1e21_V_per_m2": -8.41, "asymmetry": 0.25, "Vzz_axis": "at 55° to its shortest bond (to Si)", "isotope": "75As", "quadrupole_coupling_size_MHz": 63.3, "highest_NQR_line_MHz": 32.0}}}, "ground_state": {"method": "r²SCAN+rVV10", "program": "dft", "energy_above_hull_meV_per_atom": 87, "magnetic_order": "none"}, "notes_on_the_results": {"notes": ["By Löwdin's projections, As1's p orbital along the axis of Vzz holds 1.25 electrons, and the two across it 1.00 each on average; As2's p orbital along the axis of Vzz holds 1.30 electrons, and the two across it 1.10 each on average. These counts move charge from anions to cations, so they compare only between sites with like neighbours, and to about 0.03 electron. In our tests such counts followed large changes of a gradient, but not always those of about 10%.", "Where the asymmetry is near 1, Vzz's sign and axis say little.", "The remaining notes are on the crystal's structure and ground state.", "The crystal lies 87 meV per atom above another structure of this formula, one from the Materials Project in space group Pbam.", "At its size, the gap in r²SCAN+rVV10 is typically 20 to 40% too narrow, by our tests, and can be under half the real one."]}, "run_times": {"this_property": ["r²SCAN+rVV10 single point with electric field gradients (6 atoms, 288 k-points): 28 s on 4 vCPUs (Intel Xeon).", "r²SCAN+rVV10 single point (6 atoms, 288 k-points): 34 s on 4 vCPUs (Intel Xeon).", "Together these used 4.1 vCPU-minutes."]}}